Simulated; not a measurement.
{"formula": "Zn3Al2", "space_group": "R-3m", "property": "Bader charges", "method": {"name": "r²SCAN, with Bader's analysis of the density", "program": "our DFT code", "known_error": "In our tests on over 100 crystals, our DFT code's and VASP's mean charges of an element differed by 0.01 e in the median, and by about 0.3 e at most, in perchlorates, where our DFT code's match a calculation with all the electrons."}, "notes": ["Sites are numbered by element in the order of the structure's list, and are given only where an element's atoms differ by 0.05 e or more.", "A Bader charge is not an oxidation state: in a salt it's usually smaller, and in an alloy it also counts how the atoms share the space.", "Our own script averages the atoms' charges, and gives any maximum of the density on a bond between two like atoms of a non-metal or metalloid to those atoms.", "Electrons between the atoms, as in an electride, count as an atom's unless the density has a maximum there."], "values": {"mean_charges_e": {"Zn": -0.38, "Al": 0.57}, "charges_of_unlike_sites_e": {"Zn1": -0.59, "Zn2": -0.28}, "mean_basin_volumes_Å3": {"Zn": 16.3, "Al": 13.2}}, "structure": {"cell": {"a": 2.852, "c": 32.15}, "sites": [["Zn", "3a", 0, 0, 0], ["Zn", "6c", 0, 0, 0.199], ["Al", "6c", 0, 0, 0.4003]], "relaxed_in": "r²SCAN", "starting_structure": "a calculated one from the Alexandria database"}, "ground_state": {"method": "r²SCAN", "program": "our DFT code", "energy_above_hull_meV_per_atom": 28, "magnetic_order": "none"}, "run_times": {"this_property": ["Our DFT code, r²SCAN single point with Bader charges (5 atoms, 1,568 k-points): 17 s on 4 vCPUs (AMD EPYC)."]}}